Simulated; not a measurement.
{"formula": "CsBr", "space_group": "Pm-3m", "property": "sound speeds, the Debye temperature, and rough estimates of the thermal conductivity", "method": {"name": "Christoffel's equation for sound, starting from the crystal as relaxed in r²SCAN", "program": "VASP 6.6.1", "run_in": "r²SCAN", "by_quantity": ["Debye temperature, longitudinal speed of sound, transverse speed of sound: r²SCAN, from the elastic constants"], "in_general": "The elastic constants, from strained cells in the ground state's own method, give the speeds and the Debye temperature. Cahill's model gives the conductivity of a glass, and Slack's formula a rough one for the crystal, with no scattering calculated and the anharmonicity guessed from Poisson's ratio. In our test on 51 measured crystals, with r²SCAN's elastic constants, Slack's was typically off by a factor of 2.6, either way. The ground state's own program gives the stresses. Our own scripts fit the elastic constants to them, and apply the published formulas."}, "values": {"longitudinal_sound_speed_of_a_polycrystal_in_km/s": 2.53, "shear_sound_speed_of_a_polycrystal_in_km/s": 1.46, "Debye_mean_of_the_sound_speeds_in_km/s": 1.62, "highest_sound_speed_in_any_direction_in_km/s": 2.65, "lowest_sound_speed_in_any_direction_in_km/s": 1.37, "acoustic_impedance_of_a_polycrystal_in_MRayl": 11.1, "Debye_temperature_from_the_elastic_constants_in_K": 140, "least_lattice_thermal_conductivity_at_300_K_by_Cahill's_model_in_W/(m_K)": 0.25, "lattice_thermal_conductivity_at_300_K_by_Slack's_formula_in_W/(m_K)": 3.0}, "structure": {"cell": {"a": 4.322}, "sites": [["Cs", "1a", 0, 0, 0], ["Br", "1b", 0.5, 0.5, 0.5]], "relaxed_in": "r²SCAN", "starting_structure": "a measured one from the Crystallography Open Database"}, "notes_on_the_results": {"notes": ["Sound, from the elastic constants by VASP's r²SCAN: in a polycrystal 2.53 km/s lengthwise and 1.46 in shear, from a bulk modulus of 15.5 GPa, a shear modulus of 9.3 GPa and a density of 4.38 g/cm³. Its acoustic impedance is 11.1 MRayl.", "The three waves' speeds in km/s are 2.65, 1.37 and 1.37 along a. Over all directions they range from 1.37 to 2.65.", "Debye temperature: 140 K, from a mean speed of 1.62 km/s, which is over the single crystal's directions and weights the slowest waves most.", "Cahill's model gives 0.25 W/(m K) at 300 K for the conductivity that its lattice would have as a glass, which is roughly the least that it could have.", "Slack's formula gives 3 W/(m K) at 300 K, for 2 atoms in the primitive cell and a Grüneisen parameter of 1.50, which is only guessed from Poisson's ratio, 0.25. No scattering of phonons was calculated."]}, "run_times": {"this_calculation": ["The learned potential PET-OMat, finite-difference Hessian to precondition DFT's relaxation, 2 runs (2 atoms): 1 s each on 4 vCPUs (AMD EPYC).", "VASP, r²SCAN relaxation in a fixed cell for the elastic constants, 2 runs (2 atoms, 256 k-points, 1 step): 34 to 35 s each on 4 vCPUs (AMD EPYC).", "Together these used 4.7 vCPU-minutes."]}}